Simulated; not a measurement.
{"formula": "YCu2F8", "space_group": "I422", "property": "electric field gradients and quadrupole couplings", "method": {"name": "r²SCAN", "program": "dft", "known_error": "In our tests on 74 crystals, none a known magnet or with a U, 83 quadrupole couplings lay typically 10% from the measured ones, but small ones can be far off, and in four salts with nearly degenerate d orbitals Fe's Mössbauer splittings were mostly 1.6 to 3 times too large."}, "notes": ["The gradients are for atoms at rest. Vzz is the tensor's principal value of largest size. A coupling is the size of eQVzz/h, for the isotope's tabulated quadrupole moment Q (Stone, IAEA, INDC(NDS)-0833, 2021).", "The gradients are those of the magnetic state, whose order, uneven filling of the orbitals or slight distortion can give a site a gradient or an asymmetry that the structure's symmetry forbids. Where it makes a site's atoms differ, the largest is given. An NQR line leaves out the hyperfine field of that order, which would split it.", "The remaining notes are on the crystal's structure and ground state.", "Without a U, r²SCAN can turn an insulating oxide or halide with moments into a metal.", "r²SCAN can give a metal moments that are too large, or that the real one lacks, and can choose the wrong order."], "caution": "Some of these results are doubtful; see the notes after them.", "structure": {"cell": {"a": 5.345, "c": 10.095}, "sites": [["Y", "2a", 0, 0, 0], ["Cu", "4d", 0, 0.5, 0.25], ["F", "16k", 0.1596, 0.3146, 0.8749]], "relaxed_in": "r²SCAN", "starting_structure": "a calculated one from the Alexandria database"}, "values": {"sites": {"Y": {"Vzz_1e21_V_per_m2": 2.49, "asymmetry": 0.0}, "Cu": {"Vzz_1e21_V_per_m2": -19.7, "asymmetry": 0.03, "Vzz_axis": "at right angles to c", "isotope": "63Cu", "quadrupole_coupling_size_MHz": 105, "highest_NQR_line_MHz": 52.3}, "F": {"Vzz_1e21_V_per_m2": 14.7, "asymmetry": 0.18}}}, "ground_state": {"method": "r²SCAN", "program": "dft", "energy_above_hull_meV_per_atom": 93, "magnetic_order": "ferromagnetic", "kind_of_order_is_decided_in_this_method": false}, "notes_on_the_results": {"notes": ["Among the atoms of Cu, Vzz lies along 2 different directions.", "By Löwdin's projections, Cu's d orbitals hold 9.06 electrons, and dxy + dx²−y² − (dxz + dyz)/2 − dz² is −0.82, with z along the axis of Vzz. These counts move charge from anions to cations, so they compare only between sites with like neighbours, and to about 0.03 electron. A positive imbalance makes Vzz more positive, but uneven p orbitals, which aren't counted, often outweigh it.", "At Y and F, a coarser mesh of k-points may change the gradient by up to a quarter, or by 0.04 × 10²¹ V/m² where it is small.", "The remaining notes are on the crystal's structure and ground state.", "The magnetic order is undecided, since the lowest states are too close to rank with confidence.", "The ground state's Fermi level lies about 0.3 eV above a gap of about 0.4 eV, with 1 electron between them for every 11 atoms, and about 0.2 eV below a gap of about 0.9 eV, with 1 hole between them for every 11 atoms."]}, "run_times": {"this_property": ["r²SCAN single point with electric field gradients, 2 runs (11 atoms, spin-polarised): 28 s (600 k-points) and 48 s (1,600 k-points) on 16 vCPUs (AMD EPYC).", "r²SCAN single point (11 atoms, 1,024 k-points, spin-polarised): 44 s on 16 vCPUs (AMD EPYC).", "Together these used 32 vCPU-minutes."]}}